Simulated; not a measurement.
{"formula": "Ba7Zr(BO3)6", "space_group": "R-3", "property": "point defect", "of": {"defect": "O vacancy", "site": ["O", "18f", 0.0443, 0.8656, 0.1677]}, "method": {"name": "r²SCAN supercell at one k-point, searched from several starting structures in PBEsol, corrected for its size, and set against HSE06's band edges", "program": "VASP 6.6.1, with our DFT code for the band edges and the permittivity, and pydefect 0.10.1 for the correction", "known_error": "Seven anion vacancies' levels were 0.6 eV from measured ones on average; formation energies were 0.5 eV off for Schottky and Frenkel pairs, nearly all in halides, and a like calculation of neutral oxygen vacancies was 0.8 eV off."}, "notes": ["The remaining notes are on the crystal's structure and ground state.", "The gap in r²SCAN is typically 20 to 30% too narrow, by our tests."], "caution": "Some of these results are doubtful; see the notes after them.", "values": {"host_band_gap_eV": 5.74, "stable_charges": [2, 1, 0, -1, -2], "transition_levels": [{"charges": "+2/+1", "above_valence_band_eV": 2.84, "below_conduction_band_eV": 2.9}, {"charges": "+1/0", "above_valence_band_eV": 3.45, "below_conduction_band_eV": 2.29}, {"charges": "0/-1", "above_valence_band_eV": 5.22, "below_conduction_band_eV": 0.52}, {"charges": "-1/-2", "above_valence_band_eV": 5.58, "below_conduction_band_eV": 0.16}], "formation_energy_with_fermi_level_at_valence_band_top_eV": {"+2": -4.49, "+1": -1.65, "0": 1.79, "-1": 7.01, "-2": 12.6}, "formation_energy_with_fermi_level_in_mid_gap_eV": 1.22, "growth_for_these_energies": {"favours_the_defect": "most", "chemical_potentials_from_elements_at_0_K_eV": {"O": -4.56}, "in_equilibrium_with": ["solid Ba₃(BO₃)₂ from our own calculations", "solid ZrB₂ from the Materials Project", "solid BaZrO₃ from the Materials Project"]}, "opposite_growth": {"chemical_potentials_from_elements_at_0_K_eV": {"O": -1.1}, "in_equilibrium_with": ["O₂ gas at 1000 K and 1 bar"], "adds_to_formation_energy_eV": 3.46}, "unpaired_electrons": {"+2": 0, "+1": 1, "0": 0, "-1": 1, "-2": 0}, "capture_of_a_carrier": {"charge_before": 2, "captures": "electron", "zero_phonon_line_eV": 2.9, "relaxation_energy_eV": 1.87, "mean_phonon_energy_meV": 46, "huang_rhys_factor": 40.6, "classical_barrier_to_nonradiative_capture_eV": 0.14, "emission_peak_if_radiative_eV": 1.03, "emission_width_at_300_K_eV": 0.82}}, "structure": {"cell": {"a": 13.146, "c": 9.697}, "sites": [["Ba", "3a", 0, 0, 0], ["Ba", "18f", 0.0396, 0.4667, 0.309], ["Zr", "3b", 0, 0, 0.5], ["B", "18f", 0.0583, 0.1952, 0.248], ["O", "18f", -0.0032, 0.7459, 0.7961], ["O", "18f", 0.0382, 0.1495, 0.3839], ["O", "18f", 0.0443, 0.8656, 0.1677]], "relaxed_in": "r²SCAN", "starting_structure": "a guess, made by putting other elements into another crystal's structure, and relaxing or resizing it with learned potentials"}, "ground_state": {"method": "r²SCAN", "program": "our DFT code", "energy_above_hull_meV_per_atom": 0, "magnetic_order": "none"}, "notes_on_the_results": {"notes": ["Charges from +2 to −2 were calculated, in a supercell of 64 atoms whose images lie 10.0 Å apart. There, at one mean-value k-point, away from Γ, VASP relaxed eleven defect structures with PBEsol, and then, with r²SCAN, the best at each charge that the defect held. A relaxation stops, often at its first step in the second functional, once it is predicted to gain under 4 meV more in the first or 8 meV in the second, and that gain is counted. One that runs out of steps may have up to 50 meV left. The size correction (after Kumagai and Oba) uses a static permittivity of 12.1 to 12.5 by axis. Of three sites it is on the one that is lowest at a charge of +2, by 0.05 and 0.50 eV in PBEsol. Its other charges were started only there, and on another site its levels may differ.", "Aligned by the mean electrostatic potential, HSE06's valence-band top lies 0.82 eV below r²SCAN's, and its conduction-band bottom 0.39 eV above r²SCAN's, whose gap is 4.53 eV with the supercell's settings. Unless it is said below, a deep level stays put while those edges move, so its depth changes by that edge's shift.", "At a charge of +2, its nearest B (at first 1.37 Å away) moves about 0.4 Å outwards. At a charge of +1, with one unpaired electron and 45% of the atoms' spin on one B, its nearest B (at first 1.37 Å away) moves about 0.05 Å outwards. At a charge of 0, its nearest B (at first 1.37 Å away) moves about 0.1 Å inwards. At a charge of −1, with one unpaired electron and 73% of the atoms' spin on four Ba, one Zr, one B and one O, its nearest B (at first 1.37 Å away) moves about 0.15 Å outwards. At a charge of −2, its nearest B (at first 1.37 Å away) moves about 0.15 Å outwards.", "At a charge of +2 the defect can capture an electron from the conduction-band bottom, which frees 2.90 eV. The atoms then move, by 4.4 amu^½ Å in mass-weighted distance, and give 1.87 eV to phonons, so the emission peaks at 1.03 eV. Of that relaxation, 0.48 eV is the correction for the cell's size, mostly for the ions' polarisation beyond it. The motion and its forces are only those within the cell. By the forces that set off that motion, the phonons' mean energy is 46 meV, and so the Huang–Rhys factor is 41. That makes the band 0.69 eV wide at half its height in the cold, and 0.82 eV at 300 K. The two states' parabolas cross 0.14 eV up, which is the classical barrier to capture without light. Any error in HSE06's gap passes into these energies. Stiff modes rule the phonons' mean energy, so the Huang–Rhys factor is a lower bound. The electron is taken from its band's edge, though by this method it first traps itself in this crystal, by 1.09 eV, which would lower the zero-phonon line by as much. In our tests in GaN, this method's emission peaks were 0.15 to 0.9 eV too low.", "That near the conduction-band bottom, and at so high a charge, (−1/−2) may not lie in the gap at all, given the error of the correction for the cell's size.", "O₂ is taken as no richer than at 1000 K and 1 bar, and all else is at 0 K. With the Fermi level less than 2.25 eV above the valence-band top its energy is below zero, so it would form until it had pushed the Fermi level back.", "The level (−1/−2) lies inside r²SCAN's own conduction band, and would leave the gap if it moved with that edge to HSE06's. By this method, the last electron at a charge of −1 and −2 is bound hardly more deeply, if at all, than one that traps itself in the perfect crystal, which gains 1.09 eV with its self-interaction avoided. So it may belong or pass to the host, and those charges may not be stable. HSE06 often makes so wide a gap too narrow, by a few tenths of an eV or, in the widest, by over 2 eV, so levels may lie further from one edge or both than is given, and one just inside the true gap may be missed. The edges' error also passes into the formation energies of charged states, and of those with a shallow or localised carrier."]}, "run_times": {"this_property": ["Our DFT code, r²SCAN single point (32 atoms, 3×3×3 k-mesh): 19 s on 4 vCPUs (Intel Xeon).", "Our DFT code, HSE06 single point with band energies (32 atoms, 3×3×3 k-mesh, bands at 1 k-point): 2.6 min on 16 vCPUs (AMD EPYC).", "Our DFT code, r²SCAN single point with band energies (32 atoms, 54 k-points, bands at 4 k-points): 10 s on 16 vCPUs (AMD EPYC).", "Our DFT code, r²SCAN DFPT Γ-point phonons, permittivity and Born charges with their ground state (32 atoms, 3×3×3 k-mesh, further k-points of its own for the field's response): 58 s on 16 vCPUs (AMD EPYC).", "pydefect, finite-size charge corrections, 16 runs: 2 to 4 s each on 4 vCPUs (AMD EPYC), summing to 45 s.", "Its runs, timed or not, include those on the perfect crystal, and any on an element, but not those behind its hull of competing phases."]}}